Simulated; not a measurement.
{"step": "CH2NCH2* → CH2N* + CH2*", "face": "NiSi₂(111)", "about": "Part of a network of reactions for the thermal atomic layer deposition of NiSi2 on itself. The slab was cut from the crystal at rev-vdW-DF2's lattice (a = 5.437 Å), and is 10.9 Å thick, with its lowest 50% of atoms held and Si outermost. In rev-vdW-DF2 it had the lowest surface energy of 18 endings of 9 low-index faces that aren't polar, each in its smallest cell, at chemical potentials midway between those of the film's equilibria with its two neighbouring solids. In rev-vdW-DF2's tests of this slab with Cl, CO and an adatom, a finer k-mesh than the energies' moved an energy of adsorption by up to 0.02 eV (2.5%), a wider cell (where the site was the same) by 0.009 eV (1.1%), and more held layers by 0.01 eV (1.2%), where the percentages are of those energies' mean size.", "method": "Plane-wave PAW DFT in our DFT code. rev-vdW-DF2 made the structures and vibrations, from starts that learned potentials proposed, and r²SCAN+rVV10, optB88-vdW and RPBE are single points on those structures. optB88-vdW is close kin to rev-vdW-DF2, so their agreement shows little, and RPBE has no dispersion, so it binds large fragments too weakly. A star marks what is adsorbed. Each fragment is alone in its cell on a clean face, where a film that grows is crowded and rough. Energies are electronic, with no zero-point energy unless they say so. The slab is Ni36Si72, with its lowest 54 atoms held, in a cell of 1.15 nm² by 27.5 Å, with a dipole correction. Its k-mesh is 2×2 shifted for structures and 3×3 shifted for energies, which are extrapolated from a Gaussian smearing of 0.2 eV. Each energy had a search for lower electronic states. rev-vdW-DF2's also tested for a magnet, and the other methods have spin only where it found one. Wavenumbers are with the slab held still, so by the reduced mass the stretch of a bond to one of its atoms is too low, by up to about half where that atom is much the lighter. Reactants and products are each at their lowest found, and apart, from runs that aren't among those timed here. Atoms count as bonded within 1.22 times the sum of their covalent radii plus 0.1 Å, and hollows of different stacking aren't told apart.", "search": "The learned potential PET-MAD began 18 scans and 40 guesses with the bonds half made, and refined the lowest, which it also tried at 24 other places. Another learned potential climbed from 32 copies of the lowest tops. DFT tried 3 of the lowest paths, and a lower one may exist. Moves between sites and conformers are taken to be faster than the step. One calculator jumped between all these structures, which is the likely cause of any warning on its trajectory's energy.", "known_errors": ["Against 15 barriers of small molecules on Ru, Rh, Ir and NiAl, derived from measurements (three are those of functionals that match molecular beams, one of them RPBE), the mean absolute error was 0.41 eV (46% of the mean size) in rev-vdW-DF2, 0.50 (55%) in r²SCAN+rVV10, 0.35 (39%) in optB88-vdW and 0.16 (18%) in RPBE. On average rev-vdW-DF2 put the 7 from the gas 0.56 eV (77%) too low, the 5 splittings on the surface 0.29 eV (31%) too low and the 3 recombinations 0.28 eV (22%) too high. In rev-vdW-DF2, 29 differences between them of over 0.2 eV (0.87 on average) were 58% off, and 86% had the right sign. So rev-vdW-DF2 missed our pass mark (0.2 eV and 25%, with differences under 50% off and 85% right in sign). RPBE met it. Trends between faces are barely tested. No measured case had a halogen, a precursor or a large ligand, or was on Mo or a silicide.", "A random 162 steps were searched again on PET-MAD alone, about three times as hard and from another seed. In rev-vdW-DF2 its top was over 0.1 eV lower (about 14% of a typical barrier) in 24, and that much higher in 11. Only 10 of the lower ones were converged saddles that lead to the products, and those were at most 0.5 eV lower.", "As a test of the program alone, VASP made r²SCAN+rVV10 single points on the same structures for 1099 steps of smaller fragments without spin. Its barriers differed from our DFT code's by a mean 0.004 eV (0.6% of their mean size), and by at most 0.03."], "outcome": "The top is a saddle that was converged on DFT's forces, with a negative curvature along its mode. DFT relaxations from its two sides gave the structures before and after it. Those could stop at 0.05 eV/Å, so either may be a shelf and no true minimum.", "top_above_the_reactants_eV": {"rev-vdW-DF2": 1.48, "r²SCAN+rVV10": 1.61, "optB88-vdW": 1.35, "RPBE": 1.2, "range": "0.41 eV, 29% of their mean size (0.26 eV without RPBE)"}, "reaction_energy_eV": {"rev-vdW-DF2": 0.44, "r²SCAN+rVV10": 0.47, "optB88-vdW": 0.34, "RPBE": 0.13, "range": "0.34 eV, 99% of their mean size (0.13 eV without RPBE)", "signs": "agree"}, "rates": {"about": "By transition-state theory, at kT/h over the highest in free energy of the top and the two sides, with no tunnelling, diffusion or count of equivalent paths. Where two fragments meet, a constant is per site, and is to be multiplied by both coverages. The adsorbate's atoms vibrate harmonically on a rigid slab, with imaginary modes and those under 50 cm⁻¹ raised to that, which understates the entropy of what is loosely bound.", "°C": [200, 300, 400], "forward": {"rev-vdW-DF2_zero_point_change_to_the_top_eV": -0.12, "rev-vdW-DF2_prefactor_over_the_top_at_300_°C_per_s": "1.4e+14", "log10_rate_constant_per_s": {"rev-vdW-DF2": [-0.4, 2.2, 4.1], "r²SCAN+rVV10": [-1.8, 1.1, 3.1], "optB88-vdW": [0.9, 3.3, 5.0], "RPBE": [2.6, 4.7, 6.2], "range": [4.4, 3.6, 3.1], "range_without_RPBE": [2.7, 2.2, 1.9]}}, "backward": {"rev-vdW-DF2_zero_point_change_to_the_top_eV": -0.02, "rev-vdW-DF2_prefactor_over_the_top_at_300_°C_per_s": "3.0e+12", "log10_rate_constant_per_s": {"rev-vdW-DF2": [1.6, 3.6, 4.9], "r²SCAN+rVV10": [0.5, 2.6, 4.1], "optB88-vdW": [1.8, 3.7, 5.0], "RPBE": [1.3, 3.3, 4.7], "range": [1.3, 1.1, 0.9], "range_without_RPBE": [1.3, 1.1, 0.9]}}}, "in_rev-vdW-DF2": {"apart": {"CH2NCH2*": "C to 1 Si (×2); N to 1 Ni and 1 Si", "CH2*": "C to 1 Ni and 1 Si", "CH2N*": "N to 1 Si"}, "along_the_path": {"before": {"eV_against_the_top_on_the_structures_mesh": -1.46, "parting_N4–C5_Å": 1.48, "bonded": "C to 1 Si (×2); N to 1 Ni and 1 Si"}, "top": {"eV_against_the_top_on_the_structures_mesh": 0.0, "parting_N4–C5_Å": 2.21, "bonded": "N to 1 Si; C to 1 Si"}, "after": {"eV_against_the_top_on_the_structures_mesh": -1.06, "parting_N4–C5_Å": 3.15, "bonded": "N to 1 Si; C to 1 Ni and 1 Si"}}, "at_the_top": {"bonds_to_the_slab_Å": {"N4–Si(s)": [1.8], "C5–Si(s)": [1.85]}, "own_bonds_Å": {"C1–H2": 1.1, "C1–H3": 1.1, "C1–N4": 1.28, "C5–H6": 1.09, "C5–H7": 1.1}, "bader_charge_e": -1.22, "bader_charges_e": {"C1": 0.66, "H2": 0.06, "H3": 0.05, "N4": -1.39, "C5": -0.7, "H6": 0.06, "H7": 0.05}, "work_function_eV": {"clean": 4.74, "with_it": 4.11}, "largest_move_of_a_slab_atom_Å": 0.18, "wavenumbers_cm-1": "301i 67 143 148 257 266 400 521 555 603 757 863 978 1127 1317 1410 1573 2932 3001 3018 3105", "structure_Å": "C1 0.00 0.00 2.71; H2 0.16 -1.09 2.71; H3 -0.33 0.47 3.64; N4 0.17 0.71 1.66; C5 -0.92 2.64 1.72; H6 -0.12 3.01 2.36; H7 -1.78 2.21 2.26; Si(s) 0.61 0.18 0.00; Si(s) -1.21 3.38 0.06"}}, "run_times": ["a search for a fragment's poses with the learned potential PET-MAD (115 atoms): 649 s on 16 vCPUs (Intel Xeon).", "a search for a step's saddles with the learned potential PET-MAD (115 atoms): 613 s on 16 vCPUs (AMD EPYC).", "rev-vdW-DF2 search for a saddle and its ends in our DFT code, with the learned potential PET-MAD choosing the steps, 2 runs (115 atoms): 727 to 922 s each on 16 vCPUs (AMD EPYC).", "rev-vdW-DF2 relaxation of a slab in our DFT code (108 atoms): 33 s on 16 vCPUs (AMD EPYC).", "rev-vdW-DF2 single point on a slab in our DFT code, with a search for lower electronic states, 3 runs (108 to 115 atoms): 26 to 323 s each on 16 vCPUs (AMD EPYC).", "r²SCAN+rVV10 single point on a slab in our DFT code, with a search for lower electronic states, 2 runs (108 to 115 atoms): 128 to 186 s each on 16 vCPUs (AMD EPYC).", "optB88-vdW single point on a slab in our DFT code, with a search for lower electronic states, 2 runs (108 to 115 atoms): 47 to 68 s each on 16 vCPUs (AMD EPYC).", "RPBE single point on a slab in our DFT code, with a search for lower electronic states, 2 runs (108 to 115 atoms): 37 to 45 s each on 16 vCPUs (AMD EPYC).", "searches for saddles and their ends with a learned potential, and not DFT (115 atoms): 27 s on one shared H100.", "rev-vdW-DF2 force constants of an adsorbate by finite differences in our DFT code, 2 runs (115 atoms): 336 to 598 s each on 16 vCPUs (AMD EPYC)."]}